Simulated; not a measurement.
{"formula": "C6H14ClNO3Zn", "space_group": "P-1", "property": "effective masses", "method": {"name": "r²SCAN+rVV10 without spin–orbit coupling or phonons, as the bare bands' conductivity masses, averaged over each edge's carriers at 300 K", "program": "The DFT code and BoltzTraP2 26.3.1"}, "notes": ["A carrier's mass is the harmonic mean over directions.", "The distance to the next band is the least at one k-point, among the states within 0.1 eV of the edge.", "Coordinates of k are in the reciprocal axes of the conventional cell.", "The remaining notes are on the crystal's structure and ground state.", "In a crystal of molecules, the gap in r²SCAN+rVV10 was typically 35 to 45% narrower than by G₀W₀ in our tests."], "caution": "Some of these results are doubtful; see the notes after them.", "structure": {"cell": {"a": 7.28, "b": 7.918, "c": 8.223, "alpha": 89.15, "beta": 76.48, "gamma": 74.9}, "sites": [["N", "2i", 0.1509, 0.215, 0.2652], ["H", "2i", 0.0452, 0.9365, 0.6534], ["H", "2i", 0.0734, 0.7599, 0.5115], ["H", "2i", 0.0508, 0.4832, 0.3276], ["H", "2i", 0.1827, 0.8501, 0.2446], ["H", "2i", 0.231, 0.5505, 0.6938], ["H", "2i", 0.2206, 0.5426, 0.9695], ["H", "2i", 0.2328, 0.8653, 0.9685], ["H", "2i", 0.2424, 0.3722, 0.4215], ["H", "2i", 0.3019, 0.0323, 0.4143], ["H", "2i", 0.3391, 0.7284, 0.6679], ["H", "2i", 0.3445, 0.5617, 0.183], ["H", "2i", 0.443, 0.8028, 0.1756], ["H", "2i", 0.4487, 0.0928, 0.2314], ["H", "2i", 0.4795, 0.3407, 0.1431], ["Zn", "2i", 0.1371, 0.2169, 0.0069], ["C", "2i", 0.0441, 0.7994, 0.6445], ["C", "2i", 0.1888, 0.3811, 0.3066], ["C", "2i", 0.2036, 0.691, 0.7237], ["C", "2i", 0.3051, 0.9032, 0.1844], ["C", "2i", 0.3097, 0.0618, 0.2825], ["C", "2i", 0.3332, 0.4298, 0.1607], ["O", "2i", 0.1531, 0.7211, 0.9005], ["O", "2i", 0.2707, 0.4198, 0.0098], ["O", "2i", 0.2843, 0.9538, 0.0201], ["Cl", "2i", 0.1785, 0.2022, 0.7269]], "relaxed_in": "r²SCAN+rVV10", "starting_structure": "a measured one from the Crystallography Open Database"}, "values": {"electron_mass_mₑ": 1.7, "electron_masses_by_direction_mₑ": {"at 20° from [011]": 1.0, "at 22° from [01−1]": 1.4, "normal to the bc plane": 10}, "electron_density_of_states_mass_mₑ": 3.2, "effective_density_of_conduction_states_at_300_K_per_cm3": 1.5e+20, "conduction_bottom_at": "near k = (0.17, 0.08, −0.02)", "distance_to_the_next_conduction_band_eV": 0.29, "hole_mass_mₑ": 4.1, "hole_masses_by_direction_mₑ": {"at 4° from c": 1.5, "at 13° from b": 25, "at 12° from the normal to the bc plane": 47}, "hole_density_of_states_mass_mₑ": 7.7, "effective_density_of_valence_states_at_300_K_per_cm3": 5.3e+20, "valence_top_at": "zone-boundary point k = (0.5, 0, 0)", "distance_to_the_next_valence_band_eV": 0.04}, "ground_state": {"method": "r²SCAN+rVV10", "program": "dft", "energy_above_hull_meV_per_atom": 157, "magnetic_order": "none"}, "notes_on_the_results": {"notes": ["The conduction band comes within 0.02 eV of its bottom at Γ too.", "HSE06 puts the conduction bottom near k = (0.28, 0.06, −0.02), so the electrons' masses may differ from these."], "on_the_method": {"known_error": "We have no test on crystals of molecules or on bands as narrow as its holes', whose masses depend strongly on the functional, and whose real carriers often hop as small polarons."}}, "run_times": {"this_property": ["r²SCAN+rVV10 single point with band energies, 6 runs (52 atoms, 24 k-points): from 10 s (bands at 1 k-point) to 51 s (bands at 320 k-points) on 16 vCPUs (AMD EPYC), summing to 2.8 min.", "BoltzTraP2, band interpolation and Boltzmann transport (52 atoms, 4 bands, 591 irreducible k-points): 5 s on 4 vCPUs (Intel Xeon).", "Together these used 45 vCPU-minutes."]}}